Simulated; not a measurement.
{"formula": "CaBe(PO4)F", "space_group": "P2_1/c", "property": "infrared spectrum", "method": {"name": "r²SCAN, from the harmonic vibrations at Γ and the Born charges", "program": "dft", "known_error": "In our tests of r²SCAN on 200 measured infrared and Raman lines of 41 crystals, half of the frequencies were within 1.6% and nine in ten within 7%, soft ones worst, but no intensity was compared with a measurement."}, "notes": ["By symmetry, the optical modes are 24Ag + 24Bg, seen in Raman spectra alone; and 23Au + 22Bu, seen in infrared spectra alone.", "Only a few kinds of bond are examined in naming a mode's motion, so it may also stretch others.", "The lines are at their harmonic, transverse frequencies. Stability away from Γ wasn't calculated. Intensities are areas, averaged over directions and for a mole of the formula as it's written. A relative one has the largest as 100, and is null where symmetry forbids the line. Brackets give the direction of the field that is absorbed. Only the main shares of the kinetic energy are given.", "The remaining notes are on the crystal's structure and ground state.", "The gap in r²SCAN is typically 20 to 30% too narrow, by our tests."], "caution": "Some of these results are doubtful; see the notes after them.", "values": {"infrared_active_lines": 45, "strongest_line_cm-1": 1111, "its_intensity_km_per_mol": 614, "total_intensity_km_per_mol": 5287, "highest_polar_longitudinal_frequency_cm-1": 1190, "lines": [{"frequency_cm-1": 120, "symmetry": "Ag", "relative_intensity": null, "raman_active": true, "kinetic_energy": "Ca 49%, F 25%, O 20%"}, {"frequency_cm-1": 124, "symmetry": "Bg", "relative_intensity": null, "raman_active": true, "kinetic_energy": "O 65%, F 16%"}, {"frequency_cm-1": 133, "symmetry": "Au (∥ b)", "relative_intensity": 4, "raman_active": false, "kinetic_energy": "Ca 62%, O 30%"}, {"frequency_cm-1": 141, "symmetry": "Ag", "relative_intensity": null, "raman_active": true, "kinetic_energy": "O 66%, P 17%"}, {"frequency_cm-1": 141, "symmetry": "Bu (⊥ b)", "relative_intensity": 4, "raman_active": false, "kinetic_energy": "O 52%, Ca 24%"}, {"frequency_cm-1": 145, "symmetry": "Au (∥ b)", "relative_intensity": 0, "raman_active": false, "kinetic_energy": "O 56%, P 18%"}, {"frequency_cm-1": 162, "symmetry": "Bg", "relative_intensity": null, "raman_active": true, "kinetic_energy": "O 43%, Ca 28%, F 16%"}, {"frequency_cm-1": 165, "symmetry": "Bu (⊥ b)", "relative_intensity": 0, "raman_active": false, "kinetic_energy": "O 70%"}, {"frequency_cm-1": 167, "symmetry": "Ag", "relative_intensity": null, "raman_active": true, "kinetic_energy": "Ca 52%, O 29%, P 18%"}, {"frequency_cm-1": 171, "symmetry": "Bg", "relative_intensity": null, "raman_active": true, "kinetic_energy": "Ca 53%, O 26%"}, {"frequency_cm-1": 177, "symmetry": "Ag", "relative_intensity": null, "raman_active": true, "kinetic_energy": "O 42%, Ca 26%"}, {"frequency_cm-1": 187, "symmetry": "Au (∥ b)", "relative_intensity": 0, "raman_active": false, "kinetic_energy": "O 34%, Ca 30%, F 29%"}, {"frequency_cm-1": 194, "symmetry": "Ag", "relative_intensity": null, "raman_active": true, "kinetic_energy": "Ca 37%, F 27%, O 21%"}, {"frequency_cm-1": 201, "symmetry": "Au (∥ b)", "relative_intensity": 18, "raman_active": false, "kinetic_energy": "Ca 62%, O 22%"}, {"frequency_cm-1": 202, "symmetry": "Bg", "relative_intensity": null, "raman_active": true, "kinetic_energy": "O 71%"}, {"frequency_cm-1": 205, "symmetry": "Ag", "relative_intensity": null, "raman_active": true, "kinetic_energy": "Ca 41%, F 37%, O 18%"}, {"frequency_cm-1": 209, "symmetry": "Bu (⊥ b)", "relative_intensity": 12, "raman_active": false, "kinetic_energy": "Ca 39%, F 25%, O 24%"}, {"frequency_cm-1": 209, "symmetry": "Bg", "relative_intensity": null, "raman_active": true, "kinetic_energy": "Ca 83%"}, {"frequency_cm-1": 217, "symmetry": "Au (∥ b)", "relative_intensity": 6, "raman_active": false, "kinetic_energy": "Ca 53%, O 27%, F 17%"}, {"frequency_cm-1": 220, "symmetry": "Bg", "relative_intensity": null, "raman_active": true, "kinetic_energy": "F 52%, O 28%"}, {"frequency_cm-1": 222, "symmetry": "Ag", "relative_intensity": null, "raman_active": true, "kinetic_energy": "O 60%, F 17%, Ca 17%"}, {"frequency_cm-1": 228, "symmetry": "Au (∥ b)", "relative_intensity": 2, "raman_active": false, "kinetic_energy": "F 58%, O 24%"}, {"frequency_cm-1": 228, "symmetry": "Bu (⊥ b)", "relative_intensity": 37, "raman_active": false, "kinetic_energy": "Ca 62%, O 20%"}, {"frequency_cm-1": 237, "symmetry": "Bg", "relative_intensity": null, "raman_active": true, "kinetic_energy": "Ca 38%, O 32%, F 22%"}, {"frequency_cm-1": 242, "symmetry": "Bu (⊥ b)", "relative_intensity": 13, "raman_active": false, "kinetic_energy": "Ca 61%, O 19%, F 15%"}, {"frequency_cm-1": 244, "symmetry": "Ag", "relative_intensity": null, "raman_active": true, "kinetic_energy": "Ca 56%, O 37%"}, {"frequency_cm-1": 250, "symmetry": "Au (∥ b)", "relative_intensity": 0, "raman_active": false, "kinetic_energy": "O 65%, F 20%"}, {"frequency_cm-1": 252, "symmetry": "Bu (⊥ b)", "relative_intensity": 5, "raman_active": false, "kinetic_energy": "F 54%, O 21%, Ca 18%"}, {"frequency_cm-1": 261, "symmetry": "Au (∥ b)", "relative_intensity": 2, "raman_active": false, "kinetic_energy": "F 35%, Ca 31%, O 25%"}, {"frequency_cm-1": 267, "symmetry": "Bg", "relative_intensity": null, "raman_active": true, "kinetic_energy": "O 49%, Ca 19%, P 18%"}, {"frequency_cm-1": 271, "symmetry": "Bu (⊥ b)", "relative_intensity": 0, "raman_active": false, "kinetic_energy": "O 60%, F 23%"}, {"frequency_cm-1": 278, "symmetry": "Ag", "relative_intensity": null, "raman_active": true, "kinetic_energy": "O 60%, F 19%"}, {"frequency_cm-1": 280, "symmetry": "Ag", "relative_intensity": null, "raman_active": true, "kinetic_energy": "O 47%, F 31%, P 17%"}, {"frequency_cm-1": 297, "symmetry": "Bg", "relative_intensity": null, "raman_active": true, "kinetic_energy": "F 45%, O 25%, Ca 18%"}, {"frequency_cm-1": 298, "symmetry": "Bu (⊥ b)", "relative_intensity": 6, "raman_active": false, "kinetic_energy": "O 48%, F 30%, Ca 16%"}, {"frequency_cm-1": 303, "symmetry": "Au (∥ b)", "relative_intensity": 1, "raman_active": false, "kinetic_energy": "O 64%, F 25%"}, {"frequency_cm-1": 305, "symmetry": "Bg", "relative_intensity": null, "raman_active": true, "kinetic_energy": "O 48%, P 22%, Ca 16%"}, {"frequency_cm-1": 330, "symmetry": "Bg", "relative_intensity": null, "raman_active": true, "kinetic_energy": "O 44%, F 24%, P 17%"}, {"frequency_cm-1": 331, "symmetry": "Ag", "relative_intensity": null, "raman_active": true, "kinetic_energy": "F 48%, O 38%"}, {"frequency_cm-1": 338, "symmetry": "Ag", "relative_intensity": null, "raman_active": true, "kinetic_energy": "O 56%, F 29%"}, {"frequency_cm-1": 341, "symmetry": "Au (∥ b)", "relative_intensity": 0, "raman_active": false, "kinetic_energy": "O 52%, P 22%, F 21%"}, {"frequency_cm-1": 363, "symmetry": "Bu (⊥ b)", "relative_intensity": 12, "raman_active": false, "kinetic_energy": "O 54%, F 24%"}, {"frequency_cm-1": 407, "symmetry": "Bu (⊥ b)", "relative_intensity": 8, "raman_active": false, "kinetic_energy": "O 46%, F 32%"}, {"frequency_cm-1": 415, "symmetry": "Au (∥ b)", "relative_intensity": 4, "raman_active": false, "kinetic_energy": "O 77%"}, {"frequency_cm-1": 421, "symmetry": "Bg", "relative_intensity": null, "raman_active": true, "kinetic_energy": "O 74%"}, {"frequency_cm-1": 445, "symmetry": "Bu (⊥ b)", "relative_intensity": 0, "raman_active": false, "kinetic_energy": "O 83%"}, {"frequency_cm-1": 450, "symmetry": "Bg", "relative_intensity": null, "raman_active": true, "kinetic_energy": "O 74%"}, {"frequency_cm-1": 450, "symmetry": "Ag", "relative_intensity": null, "raman_active": true, "kinetic_energy": "O 94%"}, {"frequency_cm-1": 458, "symmetry": "Au (∥ b)", "relative_intensity": 13, "raman_active": false, "kinetic_energy": "O 84%"}, {"frequency_cm-1": 479, "symmetry": "Bu (⊥ b)", "relative_intensity": 4, "raman_active": false, "kinetic_energy": "O 82%"}, {"frequency_cm-1": 512, "symmetry": "Au (∥ b)", "relative_intensity": 0, "raman_active": false, "kinetic_energy": "O 67%, Be 18%"}, {"frequency_cm-1": 516, "symmetry": "Bg", "relative_intensity": null, "raman_active": true, "kinetic_energy": "O 74%, P 17%"}, {"frequency_cm-1": 517, "symmetry": "Ag", "relative_intensity": null, "raman_active": true, "kinetic_energy": "O 65%, Be 17%"}, {"frequency_cm-1": 539, "symmetry": "Bg", "relative_intensity": null, "raman_active": true, "kinetic_energy": "O 66%, Be 15%"}, {"frequency_cm-1": 542, "symmetry": "Bu (⊥ b)", "relative_intensity": 41, "raman_active": false, "kinetic_energy": "O 77%, P 17%"}, {"frequency_cm-1": 549, "symmetry": "Au (∥ b)", "relative_intensity": 29, "raman_active": false, "kinetic_energy": "O 62%, P 15%"}, {"frequency_cm-1": 556, "symmetry": "Ag", "relative_intensity": null, "raman_active": true, "kinetic_energy": "O 73%, P 21%"}, {"frequency_cm-1": 564, "symmetry": "Au (∥ b)", "relative_intensity": 1, "raman_active": false, "kinetic_energy": "O 66%, P 17%"}, {"frequency_cm-1": 566, "symmetry": "Bu (⊥ b)", "relative_intensity": 16, "raman_active": false, "kinetic_energy": "O 81%"}, {"frequency_cm-1": 573, "symmetry": "Bg", "relative_intensity": null, "raman_active": true, "kinetic_energy": "O 70%, P 15%"}, {"frequency_cm-1": 586, "symmetry": "Ag", "relative_intensity": null, "raman_active": true, "kinetic_energy": "O 62%, F 24%"}, {"frequency_cm-1": 592, "symmetry": "Ag", "relative_intensity": null, "raman_active": true, "kinetic_energy": "O 81%"}, {"frequency_cm-1": 612, "symmetry": "Bg", "relative_intensity": null, "raman_active": true, "kinetic_energy": "O 75%"}, {"frequency_cm-1": 617, "symmetry": "Au (∥ b)", "relative_intensity": 0, "raman_active": false, "kinetic_energy": "O 76%, P 17%"}, {"frequency_cm-1": 625, "symmetry": "Bu (⊥ b)", "relative_intensity": 6, "raman_active": false, "kinetic_energy": "O 47%, F 22%, P 16%"}, {"frequency_cm-1": 724, "symmetry": "Bu (⊥ b)", "relative_intensity": 56, "raman_active": false, "kinetic_energy": "Be 72%, O 21%"}, {"frequency_cm-1": 735, "symmetry": "Au (∥ b)", "relative_intensity": 8, "raman_active": false, "kinetic_energy": "Be 68%, O 21%"}, {"frequency_cm-1": 749, "symmetry": "Ag", "relative_intensity": null, "raman_active": true, "kinetic_energy": "Be 70%, O 26%"}, {"frequency_cm-1": 753, "symmetry": "Bg", "relative_intensity": null, "raman_active": true, "kinetic_energy": "Be 65%, O 29%"}, {"frequency_cm-1": 767, "symmetry": "Bg", "relative_intensity": null, "raman_active": true, "kinetic_energy": "Be 78%", "motion": "stretches Be–F"}, {"frequency_cm-1": 769, "symmetry": "Ag", "relative_intensity": null, "raman_active": true, "kinetic_energy": "Be 79%", "motion": "stretches Be–F"}, {"frequency_cm-1": 784, "symmetry": "Au (∥ b)", "relative_intensity": 56, "raman_active": false, "kinetic_energy": "Be 66%, O 31%"}, {"frequency_cm-1": 793, "symmetry": "Au (∥ b)", "relative_intensity": 7, "raman_active": false, "kinetic_energy": "Be 71%, O 18%", "motion": "stretches Be–F"}, {"frequency_cm-1": 801, "symmetry": "Bu (⊥ b)", "relative_intensity": 24, "raman_active": false, "kinetic_energy": "Be 63%, O 35%"}, {"frequency_cm-1": 821, "symmetry": "Bu (⊥ b)", "relative_intensity": 59, "raman_active": false, "kinetic_energy": "Be 63%, O 25%", "motion": "stretches Be–F"}, {"frequency_cm-1": 842, "symmetry": "Ag", "relative_intensity": null, "raman_active": true, "kinetic_energy": "Be 66%, O 25%"}, {"frequency_cm-1": 868, "symmetry": "Bg", "relative_intensity": null, "raman_active": true, "kinetic_energy": "Be 65%, O 29%"}, {"frequency_cm-1": 971, "symmetry": "Au (∥ b)", "relative_intensity": 34, "raman_active": false, "kinetic_energy": "O 60%, P 36%", "motion": "stretches P–O"}, {"frequency_cm-1": 973, "symmetry": "Ag", "relative_intensity": null, "raman_active": true, "kinetic_energy": "O 63%, P 34%", "motion": "stretches P–O"}, {"frequency_cm-1": 998, "symmetry": "Bu (⊥ b)", "relative_intensity": 80, "raman_active": false, "kinetic_energy": "O 56%, P 33%", "motion": "stretches P–O"}, {"frequency_cm-1": 1003, "symmetry": "Bg", "relative_intensity": null, "raman_active": true, "kinetic_energy": "O 76%", "motion": "stretches P–O"}, {"frequency_cm-1": 1013, "symmetry": "Ag", "relative_intensity": null, "raman_active": true, "kinetic_energy": "O 88%", "motion": "stretches P–O"}, {"frequency_cm-1": 1024, "symmetry": "Au (∥ b)", "relative_intensity": 86, "raman_active": false, "kinetic_energy": "O 80%", "motion": "stretches P–O"}, {"frequency_cm-1": 1026, "symmetry": "Bu (⊥ b)", "relative_intensity": 27, "raman_active": false, "kinetic_energy": "O 74%", "motion": "stretches P–O"}, {"frequency_cm-1": 1029, "symmetry": "Ag", "relative_intensity": null, "raman_active": true, "kinetic_energy": "O 62%, P 37%", "motion": "stretches P–O"}, {"frequency_cm-1": 1038, "symmetry": "Bg", "relative_intensity": null, "raman_active": true, "kinetic_energy": "O 63%, P 34%", "motion": "stretches P–O"}, {"frequency_cm-1": 1075, "symmetry": "Bu (⊥ b)", "relative_intensity": 41, "raman_active": false, "kinetic_energy": "O 65%, P 35%", "motion": "stretches P–O"}, {"frequency_cm-1": 1085, "symmetry": "Bg", "relative_intensity": null, "raman_active": true, "kinetic_energy": "O 64%, P 34%", "motion": "stretches P–O"}, {"frequency_cm-1": 1092, "symmetry": "Au (∥ b)", "relative_intensity": 29, "raman_active": false, "kinetic_energy": "O 59%, P 39%", "motion": "stretches P–O"}, {"frequency_cm-1": 1111, "symmetry": "Bu (⊥ b)", "relative_intensity": 100, "raman_active": false, "kinetic_energy": "O 60%, P 37%", "motion": "stretches P–O"}, {"frequency_cm-1": 1125, "symmetry": "Ag", "relative_intensity": null, "raman_active": true, "kinetic_energy": "O 58%, P 42%", "motion": "stretches P–O"}, {"frequency_cm-1": 1143, "symmetry": "Bg", "relative_intensity": null, "raman_active": true, "kinetic_energy": "O 58%, P 42%", "motion": "stretches P–O"}, {"frequency_cm-1": 1152, "symmetry": "Au (∥ b)", "relative_intensity": 5, "raman_active": false, "kinetic_energy": "O 61%, P 38%", "motion": "stretches P–O"}]}, "structure": {"cell": {"a": 4.741, "b": 7.668, "c": 9.728, "beta": 91.18}, "sites": [["Ca", "4e", 0.0041, 0.1113, 0.1704], ["Be", "4e", 0.4552, 0.0864, 0.6618], ["P", "4e", 0.4757, 0.7293, 0.5813], ["O", "4e", 0.2464, 0.601, 0.5395], ["O", "4e", 0.3179, 0.1546, 0.8067], ["O", "4e", 0.3394, 0.6079, 0.1464], ["O", "4e", 0.348, 0.2178, 0.5434], ["F", "4e", 0.2158, 0.5937, 0.8255]], "relaxed_in": "r²SCAN", "starting_structure": "a calculated one from the Materials Project"}, "ground_state": {"method": "r²SCAN", "program": "dft", "energy_above_hull_meV_per_atom": 0, "magnetic_order": "none"}, "notes_on_the_results": {"notes": ["The second strongest line, at 1024 cm⁻¹, is 86% as strong as the strongest, so a small error could make them change places.", "The Born charges, as means over directions and each element's atoms, are 2.48 for Ca, 1.89 for Be, 3.48 for P, −1.68 for O and −1.13 for F. A line's dipole needn't follow from the mean Born charges, since their principal values run from −2.60 to −1.05 for O."]}, "run_times": {"this_property": ["r²SCAN DFPT Γ-point phonons, permittivity and Born charges with their ground state (32 atoms, 36 k-points, further k-points of its own for the field's response): 56 s on 16 vCPUs (AMD EPYC)."]}}